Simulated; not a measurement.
{"formula": "Cu3TaTe4", "space_group": "P-43m", "property": "relaxed structure and formation energy", "method": {"name": "r²SCAN+rVV10", "program": "dft", "known_error": "On compounds with a large volume per atom in our tests, it missed measured formation enthalpies by 0.06 eV per atom and volumes by 1.7% on average. Its competing phases and elements may have used one too. Put on one zero, their energies agreed within 0.13 meV per atom in nine of ten, but about one magnetic run in fifty ended in another state."}, "notes": ["A learned potential took the relaxation's first steps, and DFT finished it. No distortion of lower symmetry was looked for, except any that an order of spins or orbitals brings, so the crystal may be unstable against one.", "The values with spin–orbit coupling rest on a further run, with no atom moved. All the others leave it out.", "The hull is built from a list of measured and predicted phases of these elements, in the same method. Most of those were relaxed by a learned potential and then loosely by DFT, which in a few left the potential's cell as it was.", "In our tests the cohesive energies of 22 transition metals missed by 0.4 eV per atom on average, and a compound carries its elements' errors in proportion.", "The formation energy is relative to fcc Cu, bcc Ta and trigonal Te.", "Our list of phases has no other structure of this formula, so none was compared.", "r²SCAN+rVV10 puts Cu's and Ag's filled d levels too high, so such a compound's gap is typically 0.6 to 1.1 eV too narrow, and can close."], "values": {"formation_energy_eV_per_atom": -0.295, "energy_above_hull_meV_per_atom": 0, "cohesive_energy_eV_per_atom": 4.14, "band_gap_eV": 1.25, "gap_is_direct": false, "least_direct_gap_eV": 1.75, "density_g_per_cm3": 7.12, "volume_Å3_per_atom": 25.71, "magnetic_order": "none", "formation_energy_with_spin_orbit_eV_per_atom": -0.29, "band_gap_with_spin_orbit_eV": 1.16, "least_direct_gap_with_spin_orbit_eV": 1.74, "dimensions_of_bonding": 3, "is_polar": false, "nearest_neighbours_Å": {"Cu–Te": 2.59, "Ta–Te": 2.65}, "neighbours": {"Cu": "4 Te at 2.59 Å and 2 Ta at 2.95 Å [CuTe₄ tetrahedron]", "Ta": "4 Te at 2.65 Å and 6 Cu at 2.95 Å [TaTe₄ tetrahedron]", "Te": "3 Cu at 2.59 Å and 1 Ta at 2.65 Å"}, "lowest_mixture_of_other_formulas": [{"formula": "CuTaTe3", "space_group": "Pnma", "share_of_atoms": 0.625, "formation_energy_eV_per_atom": -0.321, "structure_is_by_analogy": true}, {"formula": "Cu7Te4", "space_group": "P-3m1", "share_of_atoms": 0.344, "formation_energy_eV_per_atom": -0.071, "structure_is_from": "OQMD"}, {"formula": "Cu", "share_of_atoms": 0.031}], "energy_above_that_mixture_meV_per_atom": -70}, "structure": {"cell": {"a": 5.903}, "sites": [["Cu", "3c", 0, 0.5, 0.5], ["Ta", "1b", 0.5, 0.5, 0.5], ["Te", "4e", 0.2409, 0.2409, 0.2409]], "relaxed_in": "r²SCAN+rVV10", "before_relaxation": {"source": "a calculated one from the Materials Project", "space_group": "P-43m", "cell": {"a": 5.96}, "sites": [["Cu", "3c", 0, 0.5, 0.5], ["Ta", "1b", 0.5, 0.5, 0.5], ["Te", "4e", 0.2435, 0.2435, 0.2435]]}}, "notes_on_the_results": {"notes": ["Through its 4 Te, Cu shares edges with 2 Ta, and corners with 8 Cu (Cu–Te–Cu 107°). Through its 4 Te, Ta shares edges with 6 Cu.", "The relaxed crystal is itself among the listed phases, one from the Materials Project, and the Materials Project or the COD lists a sample in its space group.", "No moments survive from a start with parallel spins.", "The band gap is indirect, from R to X. The least direct gap lies at a point near k = (0.5, 0.5, 0.18). Here k is in the reciprocal axes of the conventional cell."]}, "run_times": {"relaxation_and_ground_state": ["r²SCAN+rVV10 single point, 3 runs (8 atoms): from 4 s (32 k-points) to 20 s (54 k-points, spin-polarised) on 4 vCPUs, summing to 35 s.", "r²SCAN+rVV10 relaxation (8 atoms, 54 k-points, 4 steps): 14 s on 4 vCPUs (AMD EPYC 7R13).", "r²SCAN+rVV10 single point with band energies, 2 runs (8 atoms, 54 k-points): 8 s (bands at 19 k-points) and 14 s (bands at 29 k-points) on 4 vCPUs.", "r²SCAN+rVV10+SOC single point with band energies (8 atoms, 32 k-points, bands at 10 k-points): 22 s on 4 vCPUs (Intel Xeon 6975P-C).", "Together these used 6.2 vCPU-minutes."]}}